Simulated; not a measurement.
{"formula": "LaCu2SnN", "space_group": "Cmcm", "property": "optical response and colour of a metal", "method": {"name": "r²SCAN", "program": "dft", "known_error": "In our tests on 21 metals, its reflectance near 633 nm missed the measured one by 4 percentage points in the median, but by 19 to 28 in copper, TiN and AuAl₂, and in an earlier test by 38 in VN."}, "notes": ["The spectrum is that of independent particles, without local fields or spin–orbit coupling. The free electrons' damping isn't calculated, but taken as 0.1 eV. The transitions between bands are smeared by 0.1 eV, and their lifetimes, which would smooth peaks and dips, are left out.", "A reflectance is a flat surface's at normal incidence, and the colour is that of its mirror reflection in daylight. They and ε are means over polarisations. The film is free-standing and has that mean ε, and the sunlight is AM1.5G. The sphere is far smaller than the wavelength, and a value for a range is a mean over photon energy. The dip is the lowest clear local minimum from 390 to 750 nm, and its place is only rough.", "r²SCAN puts the filled d bands of Cu too high, so any transitions from them begin too low, in a true metal by some tenths of an eV. r²SCAN misplaces the f levels of La, so the transitions from or to them are unreliable.", "The lowest plasmon is taken as the first energy at which ε₁ rises through zero with an ε₂ under 2, or under 5 if that zero is sharp. The strongest peak of energy loss can lie far higher. Over 8 eV ε₁ often grazes zero, so the plasmon can be many eV wide, and another zero could have counted. Its energy hasn't been tested against measurement."], "values": {"unscreened_plasma_energy_of_free_electrons_eV": 4.29, "least_unscreened_plasma_energy_over_polarisations_eV": 2.43, "polarisation_of_plasmon_and_onset": "along a", "lowest_plasmon_eV": 13.42, "interband_onset_eV": null, "reflectance_percent": {"450 nm": 42, "550 nm": 45, "633 nm": 46, "650 nm": 45}, "permittivity_at_633_nm": {"ε1": 5.5, "ε2": 14}, "dip_in_reflectance": {"wavelength_nm": 460, "reflectance_percent": 42}, "interband_ε2": {"0.5 eV": 27, "0.75 eV": 23, "1 eV": 20, "1.25 eV": 14, "1.5 eV": 11, "2 eV": 14, "3 eV": 15, "5 eV": 6.6}, "colour_CIELAB": {"L*": 73, "a*": -1, "b*": 2, "C*": 2}, "sunlight_absorbed_by_an_opaque_piece_percent": 48, "daylight_through_a_10_nm_film_percent": 31, "width_of_hyperbolic_range_eV": 0.22, "absorption_of_a_small_sphere_in_water_um2_per_um3": {"400 to 700 nm": 17, "700 to 1350 nm": 7.5}, "mean_interband_ε2_from_800_to_2500_nm": 18}, "structure": {"cell": {"a": 3.691, "b": 13.65, "c": 6.978}, "sites": [["La", "4c", 0, 0.4638, 0.25], ["Cu", "8f", 0, 0.1387, 0.0676], ["Sn", "4c", 0, 0.7428, 0.25], ["N", "4a", 0, 0, 0]], "relaxed_in": "r²SCAN", "starting_structure": "a calculated one from the Alexandria database"}, "ground_state": {"method": "r²SCAN", "program": "dft", "energy_above_hull_meV_per_atom": 70, "magnetic_order": "none"}, "notes_on_the_results": {"notes": ["The free electrons' plasma energy is 4.29 eV (5.1 along a, 2.4 along b and 4.8 along c). The plasmon is given for light polarised along a, where the crystal conducts best. That polarisation's ε₁ first rises through zero at 2.15 eV, but with an ε₂ of 9.5 that is too damped to count as a plasmon. The lowest zero that is sharp, or has little loss, is the plasmon at 13.42 eV.", "Up to 8 eV, the mean ε₂ of the transitions between bands has a local peak of 15 at 2.4 eV. For light polarised along a, the ε₂ of the transitions between bands is already over 1 at 0.3 eV, the lowest energy that is looked at, so no onset is given. A clear window, in which it stays under 1 just above the plasmon, is looked for only where the plasmon lies under 5 eV.", "At 633 nm, by axis, ε is −1.2 + 9.6i along a, 15 + 18i along b and 2.5 + 14i along c. Depending on the polarisation, it reflects 44% along a, 48% along b and 45% along c, a contrast of 3 points by the unrounded values.", "The absorption of a small sphere of it in water has no strong, clear peak between 0.5 and 5 eV, but rises to 68 μm² per μm³ by 5 eV. The sphere's plasmon needs ε₁ near −3.5 and a small ε₂.", "From 1.14 eV to 1.36 eV the crystal is hyperbolic: ε₁ is negative for one polarisation and positive for another, and in both larger in size than ε₂. The loss matters least at 1.23 eV, where ε is −17 + 15i along a, 13 + 11i along b and −11 + 18i along c. Its lower end is set by the positive ε₁, and just beyond it ε is 12 + 12i along b. Its upper end is set by the negative ε₁, and just beyond it ε is −12 + 12i along a."]}, "run_times": {"this_property": ["r²SCAN single point with independent-particle optics (10 atoms, 400 k-points, 146 bands, k·p interpolation between the k-points): 2.5 min on 4 vCPUs (AMD EPYC)."]}}